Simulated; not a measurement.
{"formula": "KSr2USe5", "space_group": "Immm", "property": "band gap", "method": {"name": "HSE06, without phonons or spin–orbit coupling", "program": "dft", "known_error": "We have no test on such magnets, and in our tests on four magnetic dioxides of actinides HSE06 missed the measured gap by 0.3 eV on average."}, "notes": ["Whether the gap is direct is judged in the zone of the magnetic cell, which is twice as large as the crystal's primitive cell and folds its bands.", "Spin–orbit coupling, which is left out, splits a partly filled f shell, and may change this gap markedly.", "The remaining notes are on the crystal's structure and ground state.", "A partly filled 5f shell has several states in r²SCAN, and a calculation can end in one that is up to 0.1 eV per atom above the lowest, with another gap and another ranking of the magnetic orders.", "The ground state's moments on uranium are the spins alone, without the orbital moments that spin–orbit coupling brings. The real moments on uranium, and their order, may be quite different, or they may vanish.", "r²SCAN puts the filled 5f levels of uranium too high and the empty ones too low, so the real gap may be much wider than r²SCAN's.", "r²SCAN+rVV10 can choose the wrong magnetic order, or give one to a crystal that really has none."], "caution": "The crystal's structure or ground state is in some doubt; see the notes after the results.", "structure": {"cell": {"a": 5.288, "b": 7.61, "c": 14.804}, "sites": [["K", "2a", 0, 0, 0], ["Sr", "4j", 0.5, 0, 0.2917], ["U", "2c", 0.5, 0.5, 0], ["Se", "2d", 0.5, 0, 0.5], ["Se", "8l", 0, 0.2414, 0.3638]], "relaxed_in": "r²SCAN+rVV10", "starting_structure": "a calculated one from the Alexandria database"}, "values": {"band_gap_eV": 1.45, "gap_type": "indirect, but nearly direct", "least_direct_gap_eV": 1.46, "band_gap_with_spin_orbit_eV": null}, "ground_state": {"method": "r²SCAN+rVV10", "program": "dft", "energy_above_hull_meV_per_atom": 115, "band_gap_eV": 0.82, "band_gap_with_spin_orbit_eV": 0.63, "magnetic_order": "antiferromagnetic", "kind_of_order_is_decided_in_this_method": false}, "notes_on_the_results": {"notes": ["HSE06 with spin–orbit coupling isn't set up here for magnets. The change that the coupling makes in r²SCAN+rVV10 would leave a gap of 1.26 eV, but what it does to this partly filled shell there needn't hold in HSE06.", "The remaining notes are on the crystal's structure and ground state.", "The magnetic order is undecided, since the states that were compared may fill their orbitals differently."]}, "run_times": {"this_property": ["HSE06 single point with band energies, 2 runs (18 atoms, 18 k-points, bands at 6 k-points, spin-polarised): 5.4 to 10 min each on 32 vCPUs.", "PBEsol+U single point, 2 runs (18 atoms, 5 k-points, spin-polarised): 7 to 10 s each on 4 vCPUs (AMD EPYC).", "PBEsol+U search for the lowest filling of the orbitals (18 atoms, 5 k-points, spin-polarised, light settings): 11 s on 4 vCPUs (AMD EPYC).", "Together these used 8.4 vCPU-hours."]}}